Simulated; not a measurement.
{"material": "amorphous SiO₂/largely crystalline HfO₂ with an oxide layer of 50% Dy and 50% Sn", "family": "dipole layers between amorphous silica and largely crystalline hafnia", "design": {"dopant": "Sn", "codopant": "Dy", "share": 50}, "added_cations_1e14_per_cm2": {"Dy": 3.63, "Sn": 3.63}, "method": "Learned potentials made this structure. NEP89 quenched the two films, and PET-MAD relaxed them, and then, with every mass set to 25 u, melted the middle of the stack at 5000 K, held it at 3200 K for 4.5 ps, cooled it to 1400 K in 9 ps and then to 100 K, and relaxed it. r²SCAN in our DFT code at 500 eV (PAW, Γ point, dipole correction) then relaxed it for up to 12 steps, towards 0.12 eV/Å. Atoms tagged 0 stayed where the potentials put them, and those tagged 2 moved as one body. The undoped stacks' and crystalline oxides' values were calculated beforehand in our DFT code, with the same PAW files. A threshold shift is the vacuum step of a blank, which is the same stack with a layer of HfO₂, less this stack's. The learned potential is poor for open 4f shells, so it melted Y in place of Dy, and only the DFT relaxation tells the two apart. There Dy is trivalent, with its 4f electrons held in the core, so their levels are left out of the gap.", "check_against_measurements": "This method missed its check: for six elements, differences between mean shifts were 0.32 V off, where 0.25 was allowed and predicting no change gives 0.44. That supports a large change's direction, and not its size. The other quantities are unchecked. Measured with Dy alone, in other stacks: about −0.25 V from a 1 nm cap, of which an unknown share reached the interface (Van Elshocht et al., Journal of Vacuum Science and Technology B 27, 209, 2009). No measured shift was compared for Sn.", "limits": "There is no silicon channel, gate metal or fixed charge, and the layer was put at the interface by hand. The potentials have no explicit long-range electrostatics. PET-MAD's energies favour large dipoles more than r²SCAN's do, so it probably exaggerates differences between layers. The slab's free faces can set its gap. The melt's height is fixed by an assumed volume for each oxide, which the added thickness mostly repeats.", "note": "This is one small glass. Its step scatters from glass to glass by 0.6 to 1.2 V, depending on the layer, so only the mean of many is a prediction. A state's shares are as our DFT code divides it among the atoms, and another division would give other shares.", "caution": "Some of these results are doubtful; see the notes after them.", "zero_of_the_shifts": "The blank only adds HfO₂ to HfO₂, which should shift nothing, yet its vacuum step lies 0.26 ± 0.05 V from that of the stack with no layer, for an unknown cause. So the zero of these shifts is unsure by about that much, and those from the blank were mostly more negative than the measured ones. This layer's mean shift is negative from the blank and positive from the stack with no layer, so the calculation doesn't show which way it moves a threshold.", "threshold_shift_of_all_cells_V": {"mean": -0.231, "standard_error": 0.069, "cells": 121, "mean_from_the_stack_with_no_layer": 0.03}, "r2SCAN": {"vacuum_step_hafnia_less_silica_eV": -2.377, "slab_gap_eV": 3.167, "highest_filled_state_shares": {"Si": 0.01, "O": 0.95, "Hf": 0.0, "Dy": 0.03, "Sn": 0.01}, "lowest_empty_state_shares": {"Si": 0.05, "O": 0.52, "Hf": 0.01, "Dy": 0.01, "Sn": 0.42}, "threshold_shift_V": 0.444, "largest_force_left_eV_per_angstrom": 0.094, "dopants": {"Dy": {"effective_coordination_number": 5.65, "oxygen_bond_angstrom": 2.261, "share_of_its_oxygens_on_Si": 0.45, "share_of_its_oxygens_on_Hf": 0.5}, "Sn": {"effective_coordination_number": 4.88, "oxygen_bond_angstrom": 2.027, "share_of_its_oxygens_on_Si": 0.42, "share_of_its_oxygens_on_Hf": 0.42}}, "Si_O_Si_bridges": 41, "oxygens_on_one_Si": 14, "O_O_bonds": 0}, "structure_from_the_learned_potentials": {"cell_angstrom": [10.5, 10.5, 29.0], "elements": "Si O O O O Si Si O O O Si O Si O O Si Si O Si Si O O O O O O O Si O O Si O O O O O O O Si O Si Si O O Si O Si O O O O Si O O O O Si O O O Si O O Si O O Si O O Si Si Si O Hf Hf O O O O O O O O Hf O Hf O O O O O Hf O Hf O Hf O O O O O Hf Hf O O Hf Hf O O O O O Hf Hf O O O O Hf Hf O O O O Hf Hf O O O O Hf Hf O O Hf Hf O Hf Hf O O O Hf O O Dy Sn O O Sn O O O Dy O O O Dy Sn O Sn O O O O Dy", "tags": "0000010110110111001010101011001011000011011001010110110111100001101001002212221211111122212121211221211122121112221111221221121112222221122122111111111111111111111111", "positions_angstrom": [[2.89, 8.423, 5.654], [7.888, 6.806, 6.002], [8.286, 2.009, 6.981], [9.665, 8.575, 5.506], [4.387, 8.602, 5.079], [9.052, 0.955, 9.598], [6.776, 9.222, 8.536], [4.282, 3.875, 9.314], [7.007, 6.922, 12.119], [8.072, 8.752, 7.672], [9.547, 0.25, 15.112], [9.7, 4.673, 10.534], [1.938, 3.24, 6.721], [7.672, 0.166, 9.119], [3.334, 1.659, 12.795], [8.731, 5.694, 9.741], [1.843, 8.073, 8.195], [3.144, 2.26, 6.242], [7.802, 7.953, 11.096], [1.388, 6.0, 6.196], [5.159, 1.812, 10.528], [4.971, 0.527, 5.489], [3.831, 9.112, 17.885], [1.742, 9.541, 5.297], [7.171, 5.388, 10.114], [8.966, 5.626, 8.191], [8.977, 7.21, 10.264], [6.74, 5.295, 11.686], [0.643, 9.047, 7.654], [0.4, 2.81, 6.417], [10.034, 9.86, 12.105], [2.182, 4.626, 5.958], [3.302, 7.729, 11.996], [5.207, 5.03, 12.002], [7.006, 9.18, 5.244], [5.868, 2.868, 5.933], [1.496, 6.551, 7.728], [10.315, 5.756, 5.899], [2.457, 8.884, 11.228], [6.659, 8.469, 9.981], [8.16, 8.385, 6.078], [4.355, 0.904, 11.708], [8.577, 2.326, 10.373], [10.125, 0.452, 6.026], [8.85, 5.644, 6.567], [2.187, 2.594, 10.562], [0.329, 9.528, 6.116], [2.071, 8.312, 9.749], [4.987, 1.571, 7.993], [1.571, 5.793, 19.959], [9.672, 9.209, 15.587], [9.874, 1.693, 6.998], [1.023, 9.182, 12.027], [10.353, 5.981, 18.166], [2.157, 7.042, 5.219], [7.794, 4.141, 12.24], [3.826, 10.105, 16.489], [2.432, 5.227, 10.502], [5.513, 0.316, 12.657], [5.635, 9.435, 7.409], [4.702, 1.822, 6.4], [6.578, 3.609, 8.295], [3.113, 8.473, 7.271], [9.086, 3.457, 11.443], [9.914, 0.191, 10.739], [1.97, 3.516, 8.306], [2.703, 3.847, 9.689], [10.328, 1.296, 8.483], [8.047, 4.34, 6.103], [5.356, 2.693, 9.122], [7.188, 3.207, 6.825], [5.518, 9.542, 5.796], [3.467, 2.137, 22.093], [10.466, 0.667, 23.486], [0.011, 4.966, 16.321], [6.962, 2.136, 22.098], [5.212, 4.624, 23.863], [5.218, 7.065, 23.914], [1.983, 6.176, 16.803], [5.218, 9.874, 23.86], [5.364, 3.736, 16.259], [2.323, 4.336, 13.344], [7.164, 8.801, 14.547], [1.643, 7.102, 18.501], [5.002, 0.85, 19.494], [10.402, 4.546, 19.754], [10.464, 4.664, 21.906], [10.461, 7.388, 22.101], [10.472, 9.916, 21.902], [9.849, 0.871, 18.581], [1.719, 9.871, 23.857], [5.222, 7.447, 18.174], [3.464, 4.665, 21.908], [3.292, 4.502, 19.78], [10.464, 2.139, 22.1], [7.128, 4.548, 19.85], [1.883, 8.657, 20.188], [3.465, 7.386, 22.104], [8.712, 4.624, 23.862], [8.676, 9.062, 20.181], [6.969, 7.384, 22.095], [6.908, 5.086, 16.438], [8.735, 7.43, 18.66], [5.176, 6.598, 16.406], [1.719, 1.812, 23.91], [3.467, 0.666, 23.485], [3.484, 10.044, 19.813], [8.711, 7.068, 23.921], [8.655, 3.983, 16.17], [7.209, 0.997, 18.286], [10.276, 3.403, 18.058], [3.471, 9.91, 21.903], [6.965, 5.918, 23.49], [8.713, 3.254, 22.388], [8.266, 6.784, 16.848], [8.699, 5.96, 20.027], [6.956, 8.625, 18.297], [2.413, 0.285, 16.456], [6.964, 0.669, 23.489], [8.714, 8.504, 22.386], [5.2, 8.757, 20.202], [1.712, 4.62, 23.862], [8.719, 9.877, 23.854], [3.738, 6.364, 18.964], [6.822, 10.08, 19.656], [1.714, 8.502, 22.386], [3.776, 6.164, 14.11], [10.137, 6.262, 14.862], [4.474, 9.265, 15.272], [5.212, 1.817, 23.916], [5.214, 3.256, 22.388], [5.218, 8.502, 22.387], [1.708, 7.063, 23.916], [6.965, 9.914, 21.905], [10.46, 5.916, 23.492], [8.732, 2.073, 17.308], [1.886, 0.618, 19.377], [1.716, 3.254, 22.386], [3.462, 5.916, 23.493], [0.02, 8.462, 18.431], [8.713, 1.817, 23.915], [6.966, 4.662, 21.907], [0.147, 10.018, 19.713], [5.226, 3.763, 20.222], [3.404, 10.205, 11.056], [1.474, 1.927, 17.493], [5.355, 2.3, 17.933], [8.733, 3.386, 20.316], [9.905, 0.235, 13.485], [3.309, 5.724, 12.223], [8.668, 8.922, 12.084], [7.128, 6.03, 14.681], [10.353, 1.338, 16.027], [6.171, 0.206, 14.655], [10.23, 2.899, 12.456], [4.985, 0.818, 16.585], [7.104, 3.437, 18.115], [5.43, 7.439, 14.287], [1.708, 2.738, 12.431], [3.499, 3.195, 18.185], [8.652, 7.547, 15.016], [6.551, 5.956, 18.541], [8.072, 0.963, 15.502], [1.642, 3.374, 20.266], [1.477, 3.676, 15.978], [3.346, 4.809, 15.696]]}, "structure_after_r2SCAN": {"cell_angstrom": [10.5, 10.5, 29.0], "elements": "Si O O O O Si Si O O O Si O Si O O Si Si O Si Si O O O O O O O Si O O Si O O O O O O O Si O Si Si O O Si O Si O O O O Si O O O O Si O O O Si O O Si O O Si O O Si Si Si O Hf Hf O O O O O O O O Hf O Hf O O O O O Hf O Hf O Hf O O O O O Hf Hf O O Hf Hf O O O O O Hf Hf O O O O Hf Hf O O O O Hf Hf O O O O Hf Hf O O Hf Hf O Hf Hf O O O Hf O O Dy Sn O O Sn O O O Dy O O O Dy Sn O Sn O O O O Dy", "tags": "0000010110110111001010101011001011000011011001010110110111100001101001002212221211111122212121211221211122121112221111221221121112222221122122111111111111111111111111", "positions_angstrom": [[2.89, 8.423, 5.654], [7.888, 6.806, 6.002], [8.286, 2.009, 6.981], [9.665, 8.575, 5.506], [4.387, 8.602, 5.079], [9.086, 0.893, 9.587], [6.776, 9.222, 8.536], [4.287, 3.884, 9.336], [7.214, 6.962, 12.104], [8.072, 8.752, 7.672], [9.561, 0.114, 14.841], [9.742, 4.591, 10.492], [1.938, 3.24, 6.721], [7.671, 0.164, 9.116], [3.428, 1.396, 12.736], [8.764, 5.637, 9.745], [1.843, 8.073, 8.195], [3.144, 2.26, 6.242], [7.944, 7.958, 11.028], [1.388, 6.0, 6.196], [5.232, 1.845, 10.505], [4.971, 0.527, 5.489], [3.683, 8.944, 17.456], [1.742, 9.541, 5.297], [7.228, 5.344, 10.219], [8.966, 5.626, 8.191], [9.081, 7.162, 10.213], [6.883, 5.31, 11.835], [0.643, 9.047, 7.654], [0.4, 2.81, 6.417], [10.223, 9.789, 11.989], [2.182, 4.626, 5.958], [3.563, 7.726, 11.818], [5.3, 5.278, 12.157], [7.006, 9.18, 5.244], [5.868, 2.868, 5.933], [1.496, 6.551, 7.728], [10.315, 5.756, 5.899], [2.619, 8.86, 11.128], [6.743, 8.453, 9.981], [8.16, 8.385, 6.078], [4.462, 0.803, 11.557], [8.665, 2.207, 10.475], [10.125, 0.452, 6.026], [8.85, 5.644, 6.567], [2.247, 2.549, 10.566], [0.329, 9.528, 6.116], [2.086, 8.234, 9.74], [4.987, 1.571, 7.993], [1.492, 5.679, 19.54], [9.612, 9.037, 15.163], [9.874, 1.693, 6.998], [1.228, 9.159, 11.986], [10.241, 5.868, 17.741], [2.157, 7.042, 5.219], [7.892, 4.069, 12.278], [3.69, 9.964, 16.07], [2.382, 5.218, 10.449], [5.645, 0.118, 12.392], [5.635, 9.435, 7.409], [4.702, 1.822, 6.4], [6.578, 3.609, 8.295], [3.113, 8.473, 7.271], [9.182, 3.399, 11.462], [10.018, 0.015, 10.584], [1.97, 3.516, 8.306], [2.7, 3.816, 9.684], [10.328, 1.296, 8.483], [8.047, 4.34, 6.103], [5.368, 2.712, 9.1], [7.188, 3.207, 6.825], [5.518, 9.542, 5.796], [3.387, 2.003, 21.655], [10.386, 0.533, 23.048], [-0.021, 4.816, 15.892], [6.882, 2.003, 21.66], [5.131, 4.49, 23.425], [5.137, 6.932, 23.476], [1.874, 5.925, 16.449], [5.138, 9.74, 23.421], [5.334, 3.543, 15.847], [2.692, 4.087, 13.179], [7.011, 8.614, 14.372], [1.548, 6.974, 18.073], [4.889, 0.711, 19.077], [10.325, 4.438, 19.324], [10.383, 4.531, 21.468], [10.381, 7.254, 21.663], [10.391, 9.782, 21.464], [9.632, 0.775, 18.372], [1.639, 9.737, 23.419], [5.148, 7.316, 17.686], [3.384, 4.532, 21.469], [3.219, 4.399, 19.346], [10.384, 2.006, 21.662], [7.05, 4.443, 19.426], [1.801, 8.502, 19.772], [3.384, 7.252, 21.665], [8.632, 4.49, 23.423], [8.571, 8.871, 19.758], [6.888, 7.25, 21.656], [6.85, 4.926, 16.001], [8.632, 7.282, 18.216], [5.146, 6.401, 15.971], [1.638, 1.679, 23.471], [3.387, 0.533, 23.046], [3.394, 9.884, 19.373], [8.63, 6.935, 23.483], [8.612, 3.831, 15.801], [7.059, 0.906, 17.847], [10.265, 3.281, 17.649], [3.39, 9.777, 21.464], [6.885, 5.784, 23.052], [8.633, 3.12, 21.95], [8.156, 6.646, 16.401], [8.632, 5.833, 19.614], [6.86, 8.538, 17.824], [2.289, 0.163, 16.024], [6.883, 0.535, 23.05], [8.634, 8.37, 21.948], [5.133, 8.634, 19.764], [1.632, 4.487, 23.424], [8.638, 9.743, 23.416], [3.668, 6.238, 18.514], [6.742, 9.938, 19.214], [1.634, 8.368, 21.947], [3.407, 6.293, 13.984], [10.04, 6.108, 14.442], [4.378, 9.124, 14.886], [5.132, 1.684, 23.478], [5.133, 3.122, 21.95], [5.137, 8.368, 21.949], [1.628, 6.929, 23.477], [6.885, 9.78, 21.467], [10.38, 5.783, 23.053], [8.668, 1.961, 16.966], [1.788, 0.449, 18.934], [1.635, 3.121, 21.948], [3.381, 5.782, 23.055], [-0.076, 8.341, 17.989], [8.632, 1.683, 23.477], [6.885, 4.528, 21.468], [0.045, 9.872, 19.298], [5.141, 3.637, 19.794], [3.518, 10.174, 10.805], [1.474, 1.847, 17.131], [5.292, 2.165, 17.529], [8.655, 3.27, 19.882], [10.108, 0.27, 13.288], [3.288, 5.712, 12.106], [8.862, 8.843, 12.076], [7.038, 5.8, 14.227], [10.305, 1.144, 15.854], [6.141, 0.056, 14.423], [10.374, 2.93, 12.469], [4.845, 0.666, 16.232], [7.034, 3.343, 17.716], [5.299, 7.313, 13.817], [1.813, 2.523, 12.451], [3.444, 3.109, 17.731], [8.559, 7.4, 14.57], [6.494, 5.892, 18.168], [8.075, 0.82, 15.161], [1.582, 3.251, 19.818], [1.408, 3.485, 15.498], [3.315, 4.625, 15.349]]}, "notes_on_the_results": {"known_limit": "Where our DFT code holds a lanthanide's 4f shell in the core, it uses pslibrary's PAW files with an added f projector. That projector was set by agreement with VASP, so a repeat in VASP isn't wholly independent. "}, "run_times": ["melt and quench of 2 cells with the learned potential PET-MAD, 64 runs (166 atoms): 2,540 to 7,335 s each on 4 vCPUs (AMD EPYC, Intel Xeon).", "r²SCAN relaxation in our DFT code, 127 runs (166 atoms): 110 to 2,167 s each on 16 vCPUs (AMD EPYC, Intel Xeon).", "HSE06 single point in our DFT code, 3 runs (166 atoms): 571 to 743 s each on 16 vCPUs (AMD EPYC)."]}